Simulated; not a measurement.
{"formula": "TaNi4Au", "space_group": "F-43m", "property": "optical response and colour of a metal", "method": {"name": "r²SCAN", "program": "dft", "known_error": "In our tests on 21 metals, its reflectance near 633 nm missed the measured one by 4 percentage points in the median, but by 19 to 28 in copper, TiN and AuAl₂, and in an earlier test by 38 in VN."}, "notes": ["The spectrum is that of independent particles, without local fields or spin–orbit coupling. The free electrons' damping isn't calculated, but taken as 0.1 eV. The transitions between bands are smeared by 0.1 eV, and their lifetimes, which would smooth peaks and dips, are left out.", "A reflectance is a flat surface's at normal incidence, and the colour is that of its mirror reflection in daylight. They and ε are means over polarisations. The film is free-standing and has that mean ε, and the sunlight is AM1.5G. The sphere is far smaller than the wavelength, and a value for a range is a mean over photon energy. The dip is the lowest clear local minimum from 390 to 750 nm, and its place is only rough.", "The lowest plasmon is taken as the first energy at which ε₁ rises through zero with an ε₂ under 2, or under 5 if that zero is sharp. The strongest peak of energy loss can lie far higher. Over 8 eV ε₁ often grazes zero, so the plasmon can be many eV wide, and another zero could have counted. Its energy hasn't been tested against measurement."], "values": {"unscreened_plasma_energy_of_free_electrons_eV": 2.89, "lowest_plasmon_eV": 10.34, "interband_onset_eV": null, "reflectance_percent": {"450 nm": 54, "550 nm": 52, "633 nm": 64, "650 nm": 65}, "permittivity_at_633_nm": {"ε1": -8.9, "ε2": 22}, "dip_in_reflectance": {"wavelength_nm": 520, "reflectance_percent": 51}, "interband_ε2": {"0.5 eV": 104, "0.75 eV": 83, "1 eV": 56, "1.25 eV": 51, "1.5 eV": 39, "2 eV": 21, "3 eV": 20, "5 eV": 7.8}, "plasmonic_quality_−ε1/ε2_at_633_nm": 0.4, "colour_CIELAB": {"L*": 79, "a*": 8, "b*": 0, "C*": 8}, "sunlight_absorbed_by_an_opaque_piece_percent": 37, "daylight_through_a_10_nm_film_percent": 24, "absorption_of_a_small_sphere_in_water_um2_per_um3": {"400 to 700 nm": 13, "700 to 1350 nm": 3.4}, "mean_interband_ε2_from_800_to_2500_nm": 65}, "structure": {"cell": {"a": 6.669}, "sites": [["Ta", "4a", 0, 0, 0], ["Ni", "16e", 0.6251, 0.6251, 0.6251], ["Au", "4c", 0.25, 0.25, 0.25]], "relaxed_in": "r²SCAN", "starting_structure": "a calculated one from the Alexandria database"}, "ground_state": {"method": "r²SCAN", "program": "dft", "energy_above_hull_meV_per_atom": 0, "magnetic_order": "none"}, "notes_on_the_results": {"notes": ["The mean ε₁ first rises through zero at 0.29 eV, but with an ε₂ of 118 that is too damped to count as a plasmon. The lowest zero that is sharp, or has little loss, is the plasmon at 10.34 eV.", "Up to 8 eV, the mean ε₂ of the transitions between bands has a local peak of 22 at 2.8 eV. It is already over 1 at 0.3 eV, the lowest energy that is looked at, so no onset is given. A clear window, in which it stays under 1 just above the plasmon, is looked for only where the plasmon lies under 5 eV.", "The absorption of a small sphere of it in water has no strong, clear peak between 0.5 and 5 eV, but rises to 68 μm² per μm³ by 5 eV. The sphere's plasmon needs ε₁ near −3.5 and a small ε₂."]}, "run_times": {"this_property": ["r²SCAN single point with independent-particle optics (6 atoms, 9×9×9 k-mesh, 50 empty bands): 2.1 min on 4 vCPUs (AMD EPYC)."]}}